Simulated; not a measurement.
{"material": "amorphous Zr₆₅Hf₁₄Mg₁₃Ta₈ oxide", "family": "amorphous high-κ oxides", "design": {"base": "Zr", "second": "Hf", "second_percent": 14, "third": "Ta", "third_percent": 8, "fourth": "Mg", "fourth_percent": 13, "nitrogen": 0}, "nominal_atomic_percent": {"Hf": 4.81, "Mg": 4.47, "O": 65.64, "Ta": 2.75, "Zr": 22.34}, "method": "One cell of this glass, which learned potentials quenched from the melt and DFT then relaxed. One cell's values scatter about the glass's. Springs kept the hot anions from pairing. So fast a quench leaves more disorder than a real glass has, and the composition may really crystallise or unmix. VASP then calculated the cells in r²SCAN+rVV10 at one k-point, without spin. A cell counts as relaxed if no force is over 0.15 eV/Å. A learned potential proposes how the ions follow a strain or a field, and directions in which it slides are pinned. That can leave one cell's modulus a fifth too high. The moduli are Voigt's averages, an upper bound. Neighbours are counted within 1.32 times the cation's usual distance to its three nearest anions, and their means are over the cations. The mean bond length averages each kind of bond's median. The formation energy is from the elements' crystals and molecules, whose runs had their own cutoff and k-meshes, with no correction. The electrons' responses are plain r²SCAN's. The spectrum is of independent electrons on a finer mesh, with the empty bands raised by HSE06's shift. Tauc's line is fitted where α is 30,000 to 200,000 per cm, and no gap is given where it ends well below the cells' lowest transitions. The index is at 633 nm, from ε∞ in a finite field, with that spectrum's dispersion.", "check_against_measurements": {"summary": "Against measurements on dense films and bulk glasses of oxides and oxynitrides, this method's mean error, and its root-mean-square error in a change, were: density 1% low and 5% (45 cases); Young's modulus 18% low and 21% (29 cases); index 1% high and 3% (34 cases); dielectric constant κ 3% low and 37% (76 cases); Tauc gap 13% low and 23% (31 cases, and 1 with no value). Over amorphous materials of all sorts, they were 1% high and 2% for 50 bond lengths, and 1% high and 13% for 53 coordination numbers. No formation energy or thermal conductivity was compared.", "properties": {"density": {"bar": "met", "least_change_taken_as_resolved": "12%"}, "Young's modulus": {"bar": "missed, with an error in a change of 21% (23% among films), against a bar of 11% and 64% for predicting no change", "least_change_taken_as_resolved": "26%"}, "refractive index": {"bar": "missed, with an error in a change of 4.1% among films, against a bar of 3.5% and 19% for predicting no change", "least_change_taken_as_resolved": "7%"}, "dielectric constant κ": {"bar": "missed, with an error in a change of 37% (45% among films), against a bar of 15% and 90% for predicting no change", "least_change_taken_as_resolved": "57%"}, "Tauc gap": {"bar": "missed, with an error in a change of 23%, against a bar of 9% and 39% for predicting no change", "least_change_taken_as_resolved": "26%"}, "mean bond length": {"bar": "missed, with an error in a change of 2.7% among films, against a bar of 2% and 22% for predicting no change", "least_change_taken_as_resolved": "4%"}, "mean coordination number": {"bar": "missed, with an error in a change of 13% (15% among films), against a bar of 10% and 69% for predicting no change", "least_change_taken_as_resolved": "17%"}}}, "known_limit": "In the comparison with measurements, five of nine films with much La or Zr had a calculated κ of 1.6 to 1.8 times the measured one, though two of LaLuO₃ had a third too little. So a rise in κ that comes from adding either may not be real.", "atoms_in_the_cell": {"Hf": 5, "Mg": 5, "O": 64, "Ta": 2, "Zr": 22}, "density_g_per_cm3": 6.058, "mean_coordination": 6.235, "mean_bond_length_angstrom": 2.107, "formation_energy_ev_per_atom": -3.532, "static_dielectric_constant": 23.507, "refractive_index": 2.127, "tauc_gap_ev": 4.95, "electronic_dielectric_constant": 4.371, "hse06_gap_between_levels_at_gamma_ev": 4.791, "failures": ["It gave no elastic constants. They came out unstable, which this method's noise can cause."], "structure_from_the_learned_potential": {"cubic_cell_side_angstrom": 10.67, "positions_angstrom": {"Hf": [[0.657, 6.052, 4.534], [5.976, 7.515, 5.753], [1.974, 1.007, 6.964], [5.704, 7.749, 2.776], [6.187, 3.81, 9.209]], "Mg": [[0.19, 10.137, 9.127], [10.405, 7.678, 2.191], [8.44, 9.607, 3.377], [6.733, 1.747, 3.537], [8.459, 8.918, 0.165]], "O": [[7.004, 8.387, 4.118], [9.55, 8.331, 6.943], [9.516, 3.228, 6.98], [4.896, 0.962, 2.595], [2.571, 6.311, 3.256], [4.314, 9.025, 2.163], [2.697, 3.38, 3.069], [5.304, 6.237, 4.076], [2.171, 0.402, 3.363], [4.507, 3.145, 8.289], [1.028, 6.793, 0.692], [0.632, 1.761, 5.541], [6.519, 8.897, 7.079], [0.124, 0.018, 7.239], [9.443, 10.371, 4.895], [9.954, 5.526, 5.991], [1.861, 8.661, 8.413], [5.135, 3.583, 3.128], [7.948, 2.848, 10.005], [3.565, 7.676, 10.361], [7.794, 4.833, 3.839], [4.219, 0.777, 0.14], [1.857, 9.921, 5.606], [1.377, 8.716, 2.656], [10.031, 5.926, 8.734], [4.975, 5.564, 9.048], [3.424, 1.549, 5.607], [1.803, 9.481, 0.256], [7.34, 6.224, 6.519], [8.306, 5.308, 1.161], [2.125, 4.963, 5.646], [7.347, 8.102, 9.337], [6.838, 3.469, 7.208], [0.071, 3.629, 9.188], [4.275, 6.835, 6.763], [2.024, 3.063, 7.547], [0.128, 3.914, 4.097], [5.776, 0.88, 5.049], [9.962, 8.401, 9.602], [5.294, 9.37, 9.773], [10.368, 5.916, 2.761], [7.505, 5.41, 9.228], [1.322, 7.507, 5.901], [10.209, 1.339, 2.641], [5.429, 6.262, 1.329], [1.85, 1.627, 1.324], [4.595, 4.091, 5.875], [7.471, 0.043, 10.38], [2.84, 3.548, 0.003], [7.746, 2.881, 2.153], [9.578, 9.339, 1.733], [3.541, 10.222, 7.528], [10.128, 3.291, 0.922], [5.568, 3.499, 0.512], [8.306, 0.357, 7.721], [8.044, 2.369, 5.007], [10.361, 0.717, 10.625], [10.137, 7.945, 4.243], [7.429, 0.335, 2.264], [6.743, 8.486, 1.203], [1.911, 5.724, 8.302], [1.887, 0.813, 9.068], [4.393, 8.848, 5.001], [5.723, 0.916, 8.083]], "Ta": [[6.834, 10.195, 8.458], [0.012, 9.078, 5.67]], "Zr": [[1.15, 2.166, 3.641], [8.702, 1.481, 0.898], [8.493, 7.086, 8.036], [5.528, 7.205, 10.136], [6.494, 4.572, 2.067], [2.61, 7.649, 1.62], [3.699, 4.798, 4.186], [2.98, 8.45, 6.591], [9.345, 1.311, 6.224], [0.955, 7.19, 9.438], [0.802, 10.484, 1.746], [5.319, 2.198, 6.501], [0.517, 4.413, 7.329], [3.841, 2.561, 1.424], [8.16, 4.312, 5.823], [9.425, 4.184, 2.671], [3.296, 9.952, 9.587], [3.982, 0.076, 4.269], [5.755, 10.425, 1.073], [3.606, 4.823, 7.564], [9.131, 4.48, 10.13], [1.294, 2.435, 10.213]]}}, "structure_relaxed_by_dft": {"cubic_cell_side_angstrom": 10.65, "positions_angstrom": {"Hf": [[0.658, 6.013, 4.549], [6.035, 7.454, 5.728], [2.029, 1.022, 6.907], [5.606, 7.778, 2.809], [6.139, 3.84, 9.239]], "Mg": [[0.084, 10.153, 9.057], [10.342, 7.653, 2.229], [8.36, 9.637, 3.373], [6.599, 1.767, 3.489], [8.409, 8.914, 0.21]], "O": [[7.013, 8.333, 4.078], [9.639, 8.275, 6.939], [9.55, 3.161, 6.865], [4.803, 0.993, 2.54], [2.675, 6.348, 3.233], [4.238, 9.095, 2.167], [2.672, 3.435, 3.037], [5.432, 6.13, 4.005], [2.094, 0.404, 3.341], [4.568, 3.084, 8.223], [1.004, 6.794, 0.686], [0.647, 1.71, 5.512], [6.622, 8.824, 7.051], [0.169, 10.633, 7.152], [9.434, 10.329, 4.865], [9.98, 5.539, 6.031], [1.866, 8.641, 8.357], [5.151, 3.517, 3.176], [7.902, 2.875, 10.027], [3.547, 7.681, 10.338], [7.833, 4.783, 3.899], [4.208, 0.829, 0.07], [1.953, 9.883, 5.557], [1.329, 8.706, 2.659], [10.009, 5.915, 8.751], [4.915, 5.546, 9.033], [3.474, 1.561, 5.576], [1.769, 9.474, 0.246], [7.395, 6.209, 6.538], [8.281, 5.332, 1.232], [2.152, 4.935, 5.611], [7.324, 8.132, 9.359], [6.885, 3.572, 7.309], [10.619, 3.556, 9.122], [4.33, 6.789, 6.711], [2.044, 3.069, 7.533], [0.044, 3.877, 4.172], [5.714, 0.724, 4.949], [9.913, 8.392, 9.59], [5.268, 9.374, 9.707], [10.451, 5.86, 2.742], [7.453, 5.495, 9.308], [1.381, 7.486, 5.853], [10.151, 1.406, 2.64], [5.389, 6.287, 1.347], [1.831, 1.644, 1.315], [4.669, 4.087, 5.853], [7.43, 0.058, 10.365], [2.808, 3.547, 10.581], [7.719, 2.901, 2.189], [9.519, 9.335, 1.763], [3.574, 10.185, 7.502], [10.124, 3.319, 0.896], [5.538, 3.572, 0.576], [8.425, 0.267, 7.825], [7.681, 2.294, 5.234], [10.303, 0.72, 10.607], [10.124, 7.868, 4.255], [7.354, 0.365, 2.251], [6.657, 8.496, 1.228], [1.915, 5.722, 8.275], [1.835, 0.813, 9.011], [4.433, 8.721, 4.902], [5.811, 0.893, 7.917]], "Ta": [[6.843, 10.143, 8.454], [0.074, 9.043, 5.639]], "Zr": [[1.15, 2.183, 3.627], [8.638, 1.503, 0.899], [8.49, 7.119, 8.068], [5.512, 7.187, 10.127], [6.473, 4.645, 2.189], [2.581, 7.656, 1.612], [3.728, 4.786, 4.183], [3.029, 8.394, 6.576], [9.314, 1.241, 6.229], [0.963, 7.193, 9.416], [0.768, 10.473, 1.735], [5.51, 2.201, 6.373], [0.518, 4.411, 7.345], [3.821, 2.593, 1.396], [8.161, 4.312, 5.867], [9.426, 4.16, 2.658], [3.256, 9.956, 9.539], [3.926, 0.015, 4.23], [5.686, 10.429, 1.056], [3.61, 4.741, 7.538], [9.092, 4.513, 10.139], [1.25, 2.432, 10.181]]}}, "run_times": ["melt and quench on the learned potential PET-MAD-S 1.6 (with VASP's single points, to correct its pressure), 6 runs (96 to 103 atoms): 5,862 to 8,276 s each on 4 vCPUs (AMD EPYC).", "r²SCAN+rVV10 relaxation in VASP, 6 runs (96 to 103 atoms): 284 to 697 s each on 16 vCPUs (AMD EPYC).", "r²SCAN response to a field in VASP, 4 runs (96 to 101 atoms): 1,386 to 2,337 s each on 16 vCPUs (AMD EPYC).", "r²SCAN+rVV10 force constants in VASP, 4 runs (96 to 101 atoms): 510 to 714 s each on 16 vCPUs (AMD EPYC, Intel Xeon).", "r²SCAN+rVV10 elastic constants in VASP, 5 runs (96 to 103 atoms): 802 to 1,208 s each on 16 vCPUs (AMD EPYC, Intel Xeon).", "HSE06 levels in VASP, 4 runs (96 to 101 atoms): 166 to 405 s each on 16 vCPUs (AMD EPYC, Intel Xeon).", "r²SCAN optical spectrum in VASP, 4 runs (96 to 101 atoms): 752 to 886 s each on 16 vCPUs (AMD EPYC).", "r²SCAN+rVV10 elastic constants in VASP, with no result: 1,988 s on 16 vCPUs (AMD EPYC)."]}